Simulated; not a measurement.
{"formula": "Rb3Pa3UN8", "space_group": "R-3m", "property": "relaxed structure and formation energy", "method": {"name": "r²SCAN", "program": "dft", "known_error": "On compounds of Pa to Cm in our tests, with or without rVV10, it missed over 50 measured formation enthalpies by 0.07 to 0.08 eV per atom and 147 volumes by 2.2% on average. Its competing phases and elements may have used any of our builds. Put on one zero, their energies agreed within 0.13 meV per atom in nine of ten, but about one magnetic run in fifty ended in another state."}, "notes": ["A learned potential took the relaxation's first steps, and DFT finished it. No distortion of lower symmetry was looked for, except any that an order of spins or orbitals brings, so the crystal may be unstable against one.", "The values with spin–orbit coupling rest on a further run, with no atom moved. All the others leave it out. With Pa to Cm we haven't tested the coupling's effect on the formation energy against measurement, and it can differ much between functionals and between programs.", "The hull is built from a list of measured and predicted phases of these elements, in the same method. Most of those were relaxed by a learned potential and then loosely by DFT, which in a few left the potential's cell as it was.", "In our tests the cohesive energies of Th to Cm missed by up to 1 eV per atom.", "A label such as N1 counts that element's sites, in the structure's order.", "The formation energy is relative to bcc Rb, tetragonal Pa, α-U and N₂ molecules.", "Our list of phases has no other structure of this formula, so none was compared.", "Few compounds of Pa have been made, so a missing competing phase is likelier than usual.", "In our tests against measurement, r²SCAN bound U₂N₃ too strongly, by 0.12 to 0.15 eV per atom, though it had UN's formation energy right.", "Protactinium and uranium have no stable isotopes, so this crystal is radioactive.", "The gap in r²SCAN is typically 20 to 30% too narrow, by our tests.", "With spin–orbit coupling a gap in r²SCAN is usually too narrow, so it needn't be nearer the real one than the gap without."], "structure": {"cell": {"a": 7.136, "c": 20.283}, "sites": [["Rb", "9d", 0.5, 0, 0.5], ["Pa", "9e", 0.5, 0, 0], ["U", "3a", 0, 0, 0], ["N", "6c", 0, 0, 0.2836], ["N", "18h", 0.16, 0.84, 0.048]], "relaxed_in": "r²SCAN", "before_relaxation": {"source": "a calculated one from the Alexandria database", "space_group": "R-3m", "cell": {"a": 7.162, "c": 20.407}, "sites": [["Rb", "9d", 0.5, 0, 0.5], ["Pa", "9e", 0.5, 0, 0], ["U", "3a", 0, 0, 0], ["N", "6c", 0, 0, 0.2839], ["N", "18h", 0.1602, 0.8398, 0.0477]]}}, "values": {"formation_energy_eV_per_atom": -1.385, "energy_above_hull_meV_per_atom": 27, "cohesive_energy_eV_per_atom": 5.73, "band_gap_eV": 1.81, "gap_is_direct": false, "least_direct_gap_eV": 1.89, "density_g_per_cm3": 7.24, "volume_Å3_per_atom": 19.88, "magnetic_order": "none", "formation_energy_with_spin_orbit_eV_per_atom": -1.418, "band_gap_with_spin_orbit_eV": 1.32, "least_direct_gap_with_spin_orbit_eV": 1.37, "dimensions_of_bonding": 3, "is_polar": false, "nearest_neighbours_Å": {"U–N": 2.2, "Pa–N": 2.29, "Rb–N": 3.14}, "neighbours": {"Rb": "6 N at 3.14 Å", "Pa": "6 N (2 at 2.29 and 4 at 2.32 Å), 4 Pa at 3.57 Å and 2 U at 3.57 Å", "U": "6 N at 2.20 Å and 6 Pa at 3.57 Å [UN₆ octahedron, angles 78 to 102°]", "N1": "3 Pa at 2.29 Å and 3 Rb at 3.14 Å", "N2": "1 U at 2.20 Å, 2 Pa at 2.32 Å and 2 Rb at 3.14 Å"}, "shortest_distances_of_other_pairs_Å": {"Rb–Rb": 3.57, "Rb–Pa": 3.96, "Rb–U": 3.96}, "lowest_mixture_of_other_formulas": [{"formula": "Pa6UN12", "space_group": "R-3", "share_of_atoms": 0.633, "formation_energy_eV_per_atom": -1.954, "structure_is_from": "Alexandria"}, {"formula": "Rb", "share_of_atoms": 0.167}, {"formula": "RbN2", "space_group": "Cmcm", "share_of_atoms": 0.1, "formation_energy_eV_per_atom": -0.19, "structure_is_from": "Alexandria"}, {"formula": "UN2", "space_group": "Fm-3m", "share_of_atoms": 0.1, "formation_energy_eV_per_atom": -1.558, "structure_is_from": "the Materials Project"}], "energy_above_that_mixture_meV_per_atom": 27}, "notes_on_the_results": {"notes": ["Through its 6 N, Pa shares edges with 4 Pa and 2 U. Through its 6 N, U shares edges with 6 Pa. That count leaves out Rb.", "No moments survive from a start with parallel spins.", "The band gap is indirect, from Γ to the zone-boundary point k = (0, 0, 1.5). The least direct gap lies at the zone-boundary point k = (0, 0, 1.5). Here k is in the reciprocal axes of the conventional cell."]}, "run_times": {"relaxation_and_ground_state": ["The learned potential PET-OMat, first guess at the structure, which DFT may not use (15 atoms): 5 s on 4 vCPUs (AMD EPYC).", "r²SCAN single point, 3 runs (15 atoms): from 9 s (25 k-points) to 24 s (50 k-points, spin-polarised) on 4 vCPUs (Intel Xeon), summing to 52 s.", "r²SCAN relaxation (15 atoms, 50 k-points, 6 steps): 54 s on 4 vCPUs (Intel Xeon).", "r²SCAN single point with band energies, 2 runs (15 atoms, 50 k-points): 11 s (bands at 28 k-points) and 11 s (bands at 6 k-points) on 4 vCPUs.", "r²SCAN+SOC single point with band energies, 2 runs (15 atoms, 25 k-points): 12 s (bands at 8 k-points) and 12 s (with a search for the band edges over many further k-points) on 16 vCPUs (Intel Xeon).", "Together these used 15 vCPU-minutes."]}}